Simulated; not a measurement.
{"formula": "Ba3SnS4", "space_group": "Pm-3m", "property": "spin–orbit splittings at the band edges", "method": {"name": "r²SCAN with spin–orbit coupling", "program": "dft", "known_error": "In our tests on 11 semiconductors with no atom heavier than tellurium, r²SCAN's split-off energies were typically 5% under the measured ones (in Carrier and Wei, arXiv:cond-mat/0403409), while its gaps are usually too narrow, and its spin splittings have had only one test against measurement (Sakano et al., arXiv:1205.3005)."}, "notes": ["The bands, and so the gap, were made self-consistent with spin–orbit coupling, with no atom moved.", "The crystal has an inversion, which with time reversal keeps every level twofold, so no band's spins are split.", "The remaining notes are on the crystal's structure and ground state.", "With spin–orbit coupling a gap in r²SCAN+rVV10 is usually too narrow, so it needn't be nearer the real one than the gap without."], "caution": "The crystal's structure or ground state is in some doubt; see the notes after the results.", "values": {"r²SCAN_gap_without_the_coupling_eV": 1.12, "r²SCAN_gap_with_the_coupling_eV": 0.8, "valence_top_at": "R", "conduction_bottom_at": "R", "valence_spin_splitting_meV": 0, "valence_spin_splitting_coefficient_α_eV_Å": 0, "conduction_split_off_energy_eV": 0.45, "conduction_spin_splitting_meV": 0, "conduction_spin_splitting_coefficient_α_eV_Å": 0}, "structure": {"cell": {"a": 6.264}, "sites": [["Ba", "3c", 0, 0.5, 0.5], ["Sn", "1a", 0, 0, 0], ["S", "1b", 0.5, 0.5, 0.5], ["S", "3d", 0.5, 0, 0]], "relaxed_in": "r²SCAN+rVV10", "starting_structure": "a calculated one from the Materials Project"}, "ground_state": {"method": "r²SCAN+rVV10", "program": "dft", "energy_above_hull_meV_per_atom": 85, "magnetic_order": "none"}, "notes_on_the_results": {"notes": ["Without the coupling, the conduction edge at R is a threefold level. With it, the edge there is twofold, counting spins, and a fourfold level lies 450 meV higher, which is the split-off energy.", "Without the coupling, the valence edge isn't a threefold level that lies clear of the other bands, so it gets no split-off energy.", "The remaining notes are on the crystal's structure and ground state.", "Another structure of this formula, one from OQMD in space group Pmm2, lies 33 meV per atom below the crystal.", "At its size, the gap in r²SCAN+rVV10 is typically 20 to 40% too narrow, by our tests, and can be under half the real one."]}, "run_times": {"this_property": ["r²SCAN single point, 2 runs (8 atoms): 5 s (54 k-points) and 8 s (256 k-points) on 4 vCPUs (Intel Xeon).", "r²SCAN single point with band energies, 2 runs (8 atoms, 54 k-points): 5 s (bands at 2 k-points) and 8 s (bands at 19 k-points) on 4 vCPUs (Intel Xeon).", "r²SCAN+SOC single point with band energies (8 atoms, 54 k-points, with a search for the band edges over many further k-points): 6 s on 16 vCPUs (Intel Xeon).", "Together these used 3.3 vCPU-minutes."]}}